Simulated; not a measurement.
{"formula": "BiGaHfO5", "space_group": "C2/c", "property": "refractive index and optical absorption", "method": {"name": "r²SCAN by independent particles, moved to HSE06's gap, without excitons, local fields, phonons or spin–orbit coupling", "program": "dft", "known_error": "In our tests on 54 crystals with direct gaps over 1.2 eV, it missed the refractive index measured below the gap by 3% on average, while Abbe numbers were about a quarter too high, and absorption near the edge was often only half the measured."}, "notes": ["If p, d or f levels of Bi form a band edge, spin–orbit coupling mixes them, which can brighten a weak or forbidden transition, though not one that parity forbids, and can shrink the spread between polarisations.", "The onsets share the error of HSE06's gap. In our tests on 56 compounds of Tl, Pb or Bi, HSE06 without spin–orbit coupling missed the measured gap by 0.5 eV on average, and was usually too wide.", "Coordinates of k are in the reciprocal axes of the conventional cell.", "The remaining notes are on the crystal's structure and ground state.", "With spin–orbit coupling a gap in r²SCAN is usually too narrow, so it needn't be nearer the real one than the gap without."], "caution": "Some of these results are doubtful; see the notes after them.", "values": {"refractive_index_at_long_wavelengths": 2.17, "electronic_permittivity": 4.69, "refractive_index_at_589_nm": 2.24, "refractive_index_at_589_nm_by_polarisation": {"at 23° from c": 2.19, "along b": 2.26, "at 47° from a": 2.27}, "birefringence_at_long_wavelengths": 0.08, "birefringence_at_589_nm": 0.078, "abbe_number": 21, "onset_of_direct_absorption_at_1_per_μm_eV": 3.72, "onset_above_band_gap_eV": 0.63, "onset_of_direct_absorption_at_10_per_μm_eV": 4.12, "direct_absorption_at_589_nm_per_μm": 0, "efficiency_of_an_ideal_solar_cell_0.5_μm_thick_by_direct_absorption_percent": 1.0}, "structure": {"cell": {"a": 6.813, "b": 9.294, "c": 7.462, "beta": 113.07}, "sites": [["Bi", "4e", 0, 0.3276, 0.25], ["Ga", "4e", 0, 0.678, 0.25], ["Hf", "4a", 0, 0, 0], ["O", "4e", 0, 0.0882, 0.25], ["O", "8f", 0.1156, 0.2067, 0.6142], ["O", "8f", 0.1847, 0.4446, 0.9284]], "relaxed_in": "r²SCAN", "starting_structure": "a calculated one from the Alexandria database"}, "ground_state": {"method": "r²SCAN", "program": "dft", "energy_above_hull_meV_per_atom": 80, "magnetic_order": "none"}, "notes_on_the_results": {"notes": ["Every transition is moved up by 0.71 eV, which makes the least direct gap 3.15 eV, as in HSE06. The band gap in HSE06 is 3.09 eV, and without phonons nothing is absorbed between the two.", "The transition across r²SCAN's least direct gap, at a point near k = (0.13, 0, −0.18), is weak: its Kane energy 2|p|²/m is 0.02 eV, as a mean over polarisations. The first transition at that point whose mean Kane energy is 1 eV or more lies 2.25 eV higher.", "Direct absorption that is under 1 per μm, but can still matter in a thick piece, begins at the least direct gap of 3.15 eV.", "Some polarisation reaches 1 per μm at 3.63 eV, and at 3.78 eV all of them do, a spread of 0.15 eV. The first polarisation lies nearly perpendicular to the bc plane and the last at 7° from c, 88° apart.", "Up to 10 eV, the mean ε₂, smoothed, has peaks of 6.3 at 6.5 eV, 6.2 at 7.3 eV and 6.1 at 7.9 eV.", "Sunlight (AM1.5G) offers 1.4 mA/cm² above the band gap of 3.09 eV, of which a film 500 nm thick on a mirror, with no reflection at its front, absorbs 0.4 by direct transitions. With only the radiative loss of a perfect absorber with that gap, a film's efficiency would be 1.0%.", "Spin–orbit coupling, which is left out, narrows the least direct gap by 0.39 eV, and may move the onsets by as much. A solar cell's efficiency could be far from this one.", "The remaining notes are on the crystal's structure and ground state.", "Without spin–orbit coupling, a wide gap in r²SCAN of an oxide of Bi is typically within about 10% of the measured edge of absorption."]}, "run_times": {"this_property": ["HSE06 single point with band energies (16 atoms, 45 k-points, bands at 6 k-points): 32 s on 16 vCPUs (AMD EPYC).", "r²SCAN single point with independent-particle optics, 2 runs (16 atoms, 84 k-points): 30 s (1 k-point for the optics, 33 empty bands) and 7.9 min (58 empty bands) on 4 vCPUs (AMD EPYC).", "Together these used 42 vCPU-minutes."]}}